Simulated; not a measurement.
{"formula": "Ba2Mg2B2TeO10", "space_group": "Cmce", "property": "effective masses", "method": {"name": "r²SCAN without spin–orbit coupling or phonons, as the bare bands' conductivity masses, averaged over each edge's carriers at 300 K", "program": "The DFT code and BoltzTraP2 26.3.1", "known_error": "We have no test on bands as narrow as its holes', whose masses depend strongly on the functional, and whose real carriers often hop as small polarons, while in our tests the electrons' masses of 12 semiconductors were 8% off HSE06's."}, "notes": ["A carrier's mass is the harmonic mean over directions.", "The distance to the next band is the least at one k-point, among the states within 0.1 eV of the edge.", "Coordinates of k are in the reciprocal axes of the conventional cell.", "The remaining notes are on the crystal's structure and ground state.", "The gap in r²SCAN is typically 20 to 30% too narrow, by our tests."], "structure": {"cell": {"a": 6.184, "b": 10.406, "c": 12.959}, "sites": [["Ba", "8f", 0, 0.1628, 0.435], ["Mg", "8e", 0.25, 0.4138, 0.25], ["B", "8f", 0, 0.1611, 0.1976], ["Te", "4a", 0, 0, 0], ["O", "8f", 0, 0.0495, 0.2525], ["O", "8f", 0, 0.1582, 0.0891], ["O", "8f", 0, 0.2209, 0.7427], ["O", "16g", 0.2203, 0.079, 0.9185]], "relaxed_in": "r²SCAN", "starting_structure": "a calculated one from the Open Quantum Materials Database"}, "values": {"electron_mass_mₑ": 0.69, "electron_masses_by_direction_mₑ": {"along a": 0.61, "along b": 0.73, "along c": 0.74}, "electron_density_of_states_mass_mₑ": 0.66, "effective_density_of_conduction_states_at_300_K_per_cm3": 1.4e+19, "conduction_bottom_at": "Γ", "distance_to_the_next_conduction_band_eV": 0.32, "hole_mass_mₑ": 6.3, "hole_masses_by_direction_mₑ": {"along a": 2.5, "along b": 20, "along c": 45}, "hole_density_of_states_mass_mₑ": 7.0, "effective_density_of_valence_states_at_300_K_per_cm3": 4.6e+20, "valence_top_at": "zone-boundary point k = (0, 1, 0)", "distance_to_the_next_valence_band_eV": 0.0}, "ground_state": {"method": "r²SCAN", "program": "dft", "energy_above_hull_meV_per_atom": 0, "magnetic_order": "none"}, "run_times": {"this_property": ["r²SCAN single point with band energies, 6 runs (34 atoms, 24 k-points): from 10 s (bands at 32 k-points) to 99 s (bands at 320 k-points) on 16 vCPUs, summing to 3.8 min.", "BoltzTraP2, band interpolation and Boltzmann transport (34 atoms, 7 bands, 270 irreducible k-points): 6 s on 4 vCPUs (AMD EPYC).", "Together these used 61 vCPU-minutes."]}}